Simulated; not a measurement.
{"formula": "Ca2Zn2As3", "space_group": "C2/m", "property": "phonon spectrum", "method": {"name": "harmonic phonons by finite displacements in r²SCAN", "program": "The DFT code for the forces and phonopy 4.13 for the interpolation, with our own scripts for the force constants and sums", "known_error": "In our tests of r²SCAN on insulators without moments, the highest optical frequency at Γ, without any longitudinal shift, was typically 1.3% from the measured one (91 crystals) and the entropy at 298 K 1.2% (62), with nine in ten within about 6 and 4%, but one soft polar mode was 30% too low."}, "notes": ["The force constants are from frozen waves at 6 distinct wavevectors, on a superlattice that is at least 8 Å across.", "The LO–TO splitting is from Born charges and ε∞ found by perturbation theory with r²SCAN.", "On a superlattice under 10 Å across the displacements may be off by 5% or more, since it has few of the long waves on which they rest.", "The sums over the modes are given whether or not the crystal survives to each temperature, and leave out anharmonicity and thermal expansion.", "An instability between the calculated wavevectors could be missed, as could a weak one to a uniform strain.", "The Debye temperature is that of a Debye spectrum with the same mean frequency, and can lie far from the usual one, which rests on the sound waves.", "The dispersion's lines are in the reciprocal axes of the conventional cell, and run from Γ up to the wave that doubles the primitive cell. A point with * is interpolated, which is least sure for the lowest branches, and can make a real mode imaginary. At ζ = 0 the longitudinal modes have their shift for that direction. On a superlattice under 10 Å across, a low mode with * can be off by half or more, as one was in our test of HfVGe.", "Wavevectors q are in the reciprocal axes of the conventional cell."], "caution": "The crystal's structure or ground state is in some doubt; see the notes after the results.", "values": {"has_imaginary_modes": false, "highest_frequency_cm-1": 254, "optical_frequencies_at_gamma_cm-1": [63, 63, 67, 81, 85, 86, 89, 97, 102, 108, 113, 114, 127, 128, 140, 143, 143, 150, 153, 161, 164, 167, 171, 173, 178, 184, 188, 190, 190, 194, 194, 205, 207, 208, 212, 221, 234, 241, 254], "frequencies_at_zone_boundary_cm-1": {"q = (1, 0, 1/2)": [41, 52, 56, 61, 64, 77, 79, 80, 83, 89, 95, 95, 100, 109, 121, 129, 129, 136, 140, 144, 149, 160, 162, 165, 166, 166, 172, 182, 186, 187, 188, 191, 195, 205, 207, 214, 217, 222, 225, 237, 238, 252], "q = (0, 0, 1/2)": [42, 45, 50, 53, 68, 72, 75, 84, 85, 88, 88, 90, 94, 108, 109, 127, 133, 141, 146, 149, 149, 151, 161, 163, 164, 169, 182, 185, 187, 188, 192, 192, 196, 201, 207, 208, 217, 221, 230, 234, 240, 252], "q = (1, 0, 0)": [47, 57, 59, 62, 67, 69, 75, 78, 88, 89, 91, 91, 106, 107, 109, 133, 140, 143, 146, 150, 150, 156, 159, 160, 164, 166, 178, 181, 188, 188, 189, 194, 195, 198, 206, 206, 208, 227, 230, 230, 245, 251], "q = (1/2, 1/2, 1/2)": [62, 72, 80, 82, 86, 88, 95, 100, 103, 109, 110, 117, 117, 123, 127, 136, 139, 142, 145, 147, 148, 156, 160, 169, 174, 176, 177, 178, 186, 187, 190, 201, 202, 204, 206, 210, 214, 217, 219, 222, 223, 246], "q = (1/2, 1/2, 0)": [65, 75, 75, 81, 83, 91, 96, 96, 102, 108, 112, 117, 118, 123, 129, 136, 140, 142, 144, 148, 149, 158, 160, 170, 170, 174, 178, 180, 186, 189, 189, 198, 203, 204, 207, 210, 211, 213, 216, 224, 229, 245]}, "dispersion_cm-1": {"(ζ, 0, 0)": {"ζ = 0": [0, 0, 0, 63, 63, 67, 81, 85, 86, 89, 97, 102, 108, 114, 115, 127, 130, 139, 143, 143, 151, 161, 162, 164, 167, 171, 176, 183, 184, 187, 190, 190, 194, 205, 207, 208, 212, 221, 229, 234, 243, 254], "ζ = 1/2*": [29, 35, 55, 62, 64, 69, 75, 80, 86, 89, 92, 94, 104, 109, 118, 129, 133, 144, 145, 146, 148, 152, 163, 166, 167, 169, 179, 181, 186, 187, 189, 192, 197, 205, 206, 208, 208, 218, 230, 235, 243, 252], "ζ = 1": [47, 57, 59, 62, 67, 69, 75, 78, 88, 89, 91, 91, 106, 107, 109, 133, 140, 143, 146, 150, 150, 156, 159, 160, 164, 166, 178, 181, 188, 188, 189, 194, 195, 198, 206, 206, 208, 227, 230, 230, 245, 251]}, "(0, ζ, 0)": {"ζ = 0": [0, 0, 0, 63, 63, 67, 81, 85, 86, 89, 97, 102, 108, 113, 114, 127, 128, 141, 143, 143, 151, 153, 161, 164, 167, 171, 173, 178, 184, 190, 190, 194, 194, 201, 207, 208, 212, 221, 234, 238, 241, 254], "ζ = 1/2*": [65, 70, 78, 79, 88, 92, 93, 95, 103, 105, 116, 117, 119, 120, 127, 139, 139, 143, 145, 147, 149, 154, 161, 167, 170, 179, 180, 182, 185, 186, 189, 202, 204, 204, 205, 208, 213, 214, 216, 220, 229, 246], "ζ = 1": [47, 57, 59, 62, 67, 69, 75, 78, 88, 89, 91, 91, 106, 107, 109, 133, 140, 143, 146, 150, 150, 156, 159, 160, 164, 166, 178, 181, 188, 188, 189, 194, 195, 198, 206, 206, 208, 227, 230, 230, 245, 251]}, "(0, 0, ζ)": {"ζ = 0": [0, 0, 0, 63, 63, 67, 81, 85, 86, 89, 97, 102, 108, 114, 114, 127, 128, 139, 143, 143, 151, 155, 161, 164, 167, 171, 174, 184, 187, 188, 190, 194, 194, 205, 207, 208, 211, 219, 221, 234, 246, 254], "ζ = 1/4*": [25, 26, 42, 59, 63, 66, 79, 84, 84, 89, 96, 97, 100, 111, 116, 127, 132, 142, 144, 145, 147, 153, 162, 164, 167, 167, 183, 185, 187, 187, 189, 192, 197, 203, 206, 208, 215, 219, 226, 233, 244, 253], "ζ = 1/2": [42, 45, 50, 53, 68, 72, 75, 84, 85, 88, 88, 90, 94, 108, 109, 127, 133, 141, 146, 149, 149, 151, 161, 163, 164, 169, 182, 185, 187, 188, 192, 192, 196, 201, 207, 208, 217, 221, 230, 234, 240, 252]}}, "density_of_states": {"bin_width_cm-1": 20, "percent_of_modes": [0, 1, 3, 8, 12, 11, 8, 11, 13, 12, 13, 7, 3]}, "mean_frequency_cm-1": 150, "mean_frequency_by_element_cm-1": {"Ca": 166, "Zn": 133, "As": 151}, "debye_temperature_of_the_mean_frequency_K": 288, "widest_gap_cm-1": 0, "zero_point_energy_meV_per_atom": 27.9, "vibrational_free_energy_meV_per_atom": {"50 K": 27, "100 K": 23, "200 K": 3, "298 K": -29, "600 K": -169, "1000 K": -415}, "vibrational_entropy_J_per_K_mol_atoms": {"50 K": 3.6, "100 K": 12.3, "200 K": 26.2, "298 K": 35.5, "600 K": 52.5, "1000 K": 65.1}, "isochoric_heat_capacity_J_per_K_mol_atoms": {"50 K": 7.9, "100 K": 17.0, "200 K": 22.4, "298 K": 23.8, "600 K": 24.6, "1000 K": 24.8}, "isochoric_specific_heat_at_298_K_J_per_g_K": 0.382, "mean_on_site_force_constant_N_per_m": {"Ca": 70, "Zn": 79, "As": 115}, "rms_displacement_along_one_axis_at_298_K_Å": {"Ca": 0.102, "Zn": 0.106, "As": 0.091}, "rms_displacement_along_one_axis_at_0_K_Å": {"Ca": 0.053, "Zn": 0.048, "As": 0.042}, "rms_displacement_by_axis_at_298_K_Å": {"Ca": {"a": 0.105, "b": 0.101, "c": 0.093}, "Zn": {"a": 0.11, "b": 0.102, "c": 0.103}, "As": {"a": 0.091, "b": 0.092, "c": 0.087}}}, "structure": {"cell": {"a": 15.58, "b": 4.171, "c": 11.551, "beta": 125.96}, "sites": [["Ca", "4i", 0.1076, 0, 0.4535], ["Ca", "4i", 0.234, 0, 0.8345], ["Zn", "4i", 0.0888, 0, 0.1552], ["Zn", "4i", 0.4579, 0, 0.1871], ["As", "4i", 0.1176, 0, 0.9643], ["As", "4i", 0.3443, 0, 0.6934], ["As", "4i", 0.4187, 0, 0.3747]], "relaxed_in": "r²SCAN", "starting_structure": "a calculated one, made by putting other elements into a structure from the Materials Project or the Crystallography Open Database and relaxing it with the learned potential PET-OMat"}, "ground_state": {"method": "r²SCAN", "program": "dft", "energy_above_hull_meV_per_atom": 8, "magnetic_order": "none"}, "notes_on_the_results": {"notes": ["The optical frequencies at Γ are without the shift of the longitudinal modes, which takes none above the highest.", "The zone's boundary is listed only where a wave doubles the cell. The softest mode there has 55% of its kinetic energy on As, 30% on Zn and 15% on Ca, and moves the atoms mostly along b.", "The spectrum has no gap wider than 6 cm⁻¹.", "The remaining notes are on the crystal's structure and ground state.", "In r²SCAN, a gap as narrow as this crystal's is often half the real one, or less."]}, "run_times": {"this_property": ["r²SCAN single point, 118 runs: from 14 s (14 atoms, 240 k-points) to 3.6 min (28 atoms, 120 k-points) on 16 vCPUs, summing to 2.4 h.", "r²SCAN DFPT permittivity and Born charges with their ground state (14 atoms, 135 k-points, further k-points of its own for the field's response): 3.5 min on 16 vCPUs (AMD EPYC).", "phonopy, phonon spectrum and thermal properties from given force constants (14 atoms): 5 s on 4 vCPUs (AMD EPYC).", "phonopy, phonon density of states from given force constants (14 atoms): 3 s on 4 vCPUs (AMD EPYC).", "phonopy, phonon dispersion from given force constants (14 atoms): 2 s on 4 vCPUs (AMD EPYC).", "Together these used 40 vCPU-hours."]}}